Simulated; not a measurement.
{"series": "interstitial H in a stack of SiO₂ on the polar faces of 4H-SiC, by its depth at interface 2, the C face, (000-1), of 4H-SiC under SiO₂", "what_changes": "its depth, and with it the local bonds and strain, and the potential of any built-in field, which in a glass is an accident of this small cell", "about": "These values are gathered from the members' own records, and the series may have further members that aren't given here. A pair of members is compared in the methods that have both. The methods disagree on it if two put it in opposite orders, each by more than any stated margin, and it's otherwise too close to tell if one is within that margin. Signs are counted likewise. A percentage is null where the mean size is within the margin. Agreement between methods doesn't show that they're right.", "quantities": [{"quantity": "the formation energy of charge −1, in eV, with atoms exchanged with their elements and the Fermi level at the valence edge of 4H-SiC", "methods_and_checks": ["Plane-wave PAW DFT, with waves that fade out about a cutoff of 510 eV and end at 561, the one k-point (¼, ¼, ¼) and 0.01 eV of Gaussian smearing. The meta-GGA r²SCAN and the screened hybrid HSE06 each relaxed all the atoms, at a fixed lattice. Each cell is a periodic stack of 200 to 350 atoms or so, and a charge's images are corrected for in a model of layered dielectrics. Each charge has the lowest form that a search found near that site with the charge kept at the defect. Where a level lies outside the stack's gap, one of its charges is only metastable, and may lie several eV over a form that gives its carrier to the bands. A layer's band edges are calculated apart, in the same functional on a k-mesh, and lined up by the potential at its inner atoms. They are the bulk material's, and lack a thin layer's confinement, though a monolayer's are those of the lone sheet. A crystal's have r²SCAN's shift from spin–orbit coupling, which nothing else has, and a glass's lie in the tails of its bands. Against 10 measured levels of dangling bonds at Si and SiC under SiO₂, HSE06 was 0.58 eV off on average (28% of the gap). That failed our check, as it did no better between like cases than predicting no change. On Si its +1/0 levels were on average 0.31 eV too low (28%), and its 0/−1 levels 0.13 eV too high (12%). On SiC those of a C adatom over a second-layer C, which may not be the measured centre, were 2.01 eV too high (62%). On the hollow site, which was tried afterwards, its +1/0 level was 0.43 eV too low (13%), and its 0/−1 level 0.92 eV too high (28%). Against 46 measured levels of main-group defects in bulk crystals, placed in the middle of such stacks' channels, HSE06 gave a value for 43, and was 0.13 eV off on average (7% of the gap). That missed our marks, but beat predicting no change between like cases. Against 24 measured levels of transition metals placed likewise, HSE06 was 0.18 eV off on average (13% of the gap). That passed our check. Against 9 measured levels in insulators, which are less surely assigned, HSE06 gave a value for 7, and was 0.54 eV off on average (8% of the insulator's calculated gap), mostly too low. That missed our marks, but beat predicting no change between like cases. Against 36 measured valence offsets at insulators, HSE06 was 0.73 eV off on average (36% of their size), mostly too low. That missed our marks, but beat predicting no change between like cases. HSE06's isotropic hyperfine couplings were a median of 22% from 9 measured ones. That missed our marks, but beat predicting no change between like cases."], "members": [{"member": "4.7 Å into the amorphous SiO₂ from interface 2, the C face, (000-1), of 4H-SiC under SiO₂ (started beside O270)"}, {"member": "3.2 Å into the amorphous SiO₂ from interface 2, the C face, (000-1), of 4H-SiC under SiO₂ (started beside O262)", "note": "In HSE06 these atoms have left their sites in the clean stack, by up to 3.3 Å: in charge −1, O271. The energies and levels of such a charge include that rearrangement. In HSE06's charge 0 and −1 one of the interface's own C–O bonds has broken (C14–O271), which takes up to two electrons. A level that breaks it may be the stack's own, and not the defect's. In HSE06's charge 0 and −1 the H is no atom or hydride, but still a proton on an anion, and each electron beyond charge +1 lies on the stack's own atoms beside it. A cell of twice the area moves HSE06's energy of charge −1 by +0.16 eV, so the values aren't converged to better than that.", "HISS": 2.9, "r²SCAN": 1.94}, {"member": "3.1 Å into the amorphous SiO₂ from interface 2, the C face, (000-1), of 4H-SiC under SiO₂ (started beside O275)", "note": "In HSE06's charge +1, 0 and −1 the defect's rebonding has left C6 short of a bond, about 6 Å away and 1.0 Å into the 4H-SiC from interface 2, the C face, (000-1), of 4H-SiC under SiO₂. In charge 0 an unpaired electron is centred there. A carrier on such an atom counts as staying at the defect, but the place given and the model of the images don't follow it there. In HSE06's charge 0 and −1 the H is no atom or hydride, but still a proton on an anion, and each electron beyond charge +1 lies on the stack's own atoms beside it.", "HSE06": 0.73, "HISS": 0.93, "r²SCAN": 0.27}, {"member": "1.7 Å into the amorphous SiO₂ from interface 2, the C face, (000-1), of 4H-SiC under SiO₂ (started beside C8)", "note": "A cell of twice the area moves HSE06's energy of charge −1 by -0.18 eV, so the values aren't converged to better than that."}, {"member": "0.2 Å into the amorphous SiO₂ from interface 2, the C face, (000-1), of 4H-SiC under SiO₂ (started beside O256)", "note": "In HSE06's charge 0 the H is no atom or hydride, but still a proton on an anion, and each electron beyond charge +1 lies on the stack's own atoms beside it.", "HSE06": 1.96, "HISS": 2.24, "r²SCAN": 1.4}, {"member": "2.4 Å into the 4H-SiC from interface 2, the C face, (000-1), of 4H-SiC under SiO₂ (started beside C35)", "note": "In HSE06's charge 0 and −1 one of the interface's own C–O bonds has broken (C3–O256), which takes up to two electrons. A level that breaks it may be the stack's own, and not the defect's.", "HSE06": 2.6, "HISS": 2.88, "r²SCAN": 1.99}, {"member": "4.5 Å into the 4H-SiC from interface 2, the C face, (000-1), of 4H-SiC under SiO₂ (started beside C69)", "note": "In charge 0 the atoms ended in different forms in HSE06 and r²SCAN, so part of their difference is one of structure.", "HSE06": 4.2, "HISS": 4.65, "r²SCAN": 3.79}]}, {"quantity": "the level +1/−1, in eV over the valence edge of 4H-SiC", "methods_and_checks": ["Plane-wave PAW DFT, with waves that fade out about a cutoff of 510 eV and end at 561, the one k-point (¼, ¼, ¼) and 0.01 eV of Gaussian smearing. The meta-GGA r²SCAN and the screened hybrid HSE06 each relaxed all the atoms, at a fixed lattice. Each cell is a periodic stack of 200 to 350 atoms or so, and a charge's images are corrected for in a model of layered dielectrics. Each charge has the lowest form that a search found near that site with the charge kept at the defect. Where a level lies outside the stack's gap, one of its charges is only metastable, and may lie several eV over a form that gives its carrier to the bands. A layer's band edges are calculated apart, in the same functional on a k-mesh, and lined up by the potential at its inner atoms. They are the bulk material's, and lack a thin layer's confinement, though a monolayer's are those of the lone sheet. A crystal's have r²SCAN's shift from spin–orbit coupling, which nothing else has, and a glass's lie in the tails of its bands. Against 10 measured levels of dangling bonds at Si and SiC under SiO₂, HSE06 was 0.58 eV off on average (28% of the gap). That failed our check, as it did no better between like cases than predicting no change. On Si its +1/0 levels were on average 0.31 eV too low (28%), and its 0/−1 levels 0.13 eV too high (12%). On SiC those of a C adatom over a second-layer C, which may not be the measured centre, were 2.01 eV too high (62%). On the hollow site, which was tried afterwards, its +1/0 level was 0.43 eV too low (13%), and its 0/−1 level 0.92 eV too high (28%). Against 46 measured levels of main-group defects in bulk crystals, placed in the middle of such stacks' channels, HSE06 gave a value for 43, and was 0.13 eV off on average (7% of the gap). That missed our marks, but beat predicting no change between like cases. Against 24 measured levels of transition metals placed likewise, HSE06 was 0.18 eV off on average (13% of the gap). That passed our check. Against 9 measured levels in insulators, which are less surely assigned, HSE06 gave a value for 7, and was 0.54 eV off on average (8% of the insulator's calculated gap), mostly too low. That missed our marks, but beat predicting no change between like cases. Against 36 measured valence offsets at insulators, HSE06 was 0.73 eV off on average (36% of their size), mostly too low. That missed our marks, but beat predicting no change between like cases. HSE06's isotropic hyperfine couplings were a median of 22% from 9 measured ones. That missed our marks, but beat predicting no change between like cases."], "members": [{"member": "in charge +1, 4.4 Å into the amorphous SiO₂ from interface 2, the C face, (000-1), of 4H-SiC under SiO₂; in charge −1, 4.7 Å into the amorphous SiO₂ from interface 2, the C face, (000-1), of 4H-SiC under SiO₂ (started beside O270)"}, {"member": "in charge +1, 1.2 Å into the amorphous SiO₂ from interface 2, the C face, (000-1), of 4H-SiC under SiO₂; in charge −1, 3.2 Å into the amorphous SiO₂ from interface 2, the C face, (000-1), of 4H-SiC under SiO₂ (started beside O262)", "note": "In HSE06 these atoms have left their sites in the clean stack, by up to 3.3 Å: in charge −1, O271. The energies and levels of such a charge include that rearrangement. In HSE06's charge 0 and −1 one of the interface's own C–O bonds has broken (C14–O271), which takes up to two electrons. A level that breaks it may be the stack's own, and not the defect's. In HSE06's charge 0 and −1 the H is no atom or hydride, but still a proton on an anion, and each electron beyond charge +1 lies on the stack's own atoms beside it. A cell of twice the area moves HSE06's energy of charge −1 by +0.16 eV, so the values aren't converged to better than that.", "HSE06": 1.75, "TASK": 1.21, "r²SCAN": 1.24}, {"member": "in charge +1, 1.2 Å into the amorphous SiO₂ from interface 2, the C face, (000-1), of 4H-SiC under SiO₂; in charge −1, 0.2 Å into the amorphous SiO₂ from interface 2, the C face, (000-1), of 4H-SiC under SiO₂ (started beside O256)", "note": "In HSE06's charge 0 the H is no atom or hydride, but still a proton on an anion, and each electron beyond charge +1 lies on the stack's own atoms beside it.", "HSE06": 1.39, "HISS": 1.68, "TASK": 0.79, "r²SCAN": 0.88}, {"member": "in charge +1, 5.5 Å into the 4H-SiC from interface 2, the C face, (000-1), of 4H-SiC under SiO₂; in charge −1, 4.5 Å into the 4H-SiC from interface 2, the C face, (000-1), of 4H-SiC under SiO₂ (started beside C69)", "note": "In charge 0 the atoms ended in different forms in HSE06 and r²SCAN, so part of their difference is one of structure.", "HISS": 2.13, "TASK": 1.49, "r²SCAN": 1.38}]}, {"quantity": "the formation energy of charge +1, in eV, with atoms exchanged with their elements and the Fermi level at the valence edge of 4H-SiC", "methods_and_checks": ["Plane-wave PAW DFT, with waves that fade out about a cutoff of 510 eV and end at 561, the one k-point (¼, ¼, ¼) and 0.01 eV of Gaussian smearing. The meta-GGA r²SCAN and the screened hybrid HSE06 each relaxed all the atoms, at a fixed lattice. Each cell is a periodic stack of 200 to 350 atoms or so, and a charge's images are corrected for in a model of layered dielectrics. Each charge has the lowest form that a search found near that site with the charge kept at the defect. Where a level lies outside the stack's gap, one of its charges is only metastable, and may lie several eV over a form that gives its carrier to the bands. A layer's band edges are calculated apart, in the same functional on a k-mesh, and lined up by the potential at its inner atoms. They are the bulk material's, and lack a thin layer's confinement, though a monolayer's are those of the lone sheet. A crystal's have r²SCAN's shift from spin–orbit coupling, which nothing else has, and a glass's lie in the tails of its bands. Against 10 measured levels of dangling bonds at Si and SiC under SiO₂, HSE06 was 0.58 eV off on average (28% of the gap). That failed our check, as it did no better between like cases than predicting no change. On Si its +1/0 levels were on average 0.31 eV too low (28%), and its 0/−1 levels 0.13 eV too high (12%). On SiC those of a C adatom over a second-layer C, which may not be the measured centre, were 2.01 eV too high (62%). On the hollow site, which was tried afterwards, its +1/0 level was 0.43 eV too low (13%), and its 0/−1 level 0.92 eV too high (28%). Against 46 measured levels of main-group defects in bulk crystals, placed in the middle of such stacks' channels, HSE06 gave a value for 43, and was 0.13 eV off on average (7% of the gap). That missed our marks, but beat predicting no change between like cases. Against 24 measured levels of transition metals placed likewise, HSE06 was 0.18 eV off on average (13% of the gap). That passed our check. Against 9 measured levels in insulators, which are less surely assigned, HSE06 gave a value for 7, and was 0.54 eV off on average (8% of the insulator's calculated gap), mostly too low. That missed our marks, but beat predicting no change between like cases. Against 36 measured valence offsets at insulators, HSE06 was 0.73 eV off on average (36% of their size), mostly too low. That missed our marks, but beat predicting no change between like cases. HSE06's isotropic hyperfine couplings were a median of 22% from 9 measured ones. That missed our marks, but beat predicting no change between like cases."], "members": [{"member": "4.4 Å into the amorphous SiO₂ from interface 2, the C face, (000-1), of 4H-SiC under SiO₂ (started beside O270)"}, {"member": "3.1 Å into the amorphous SiO₂ from interface 2, the C face, (000-1), of 4H-SiC under SiO₂ (started beside O275)", "note": "In HSE06's charge +1, 0 and −1 the defect's rebonding has left C6 short of a bond, about 6 Å away and 1.0 Å into the 4H-SiC from interface 2, the C face, (000-1), of 4H-SiC under SiO₂. In charge 0 an unpaired electron is centred there. A carrier on such an atom counts as staying at the defect, but the place given and the model of the images don't follow it there. In HSE06's charge 0 and −1 the H is no atom or hydride, but still a proton on an anion, and each electron beyond charge +1 lies on the stack's own atoms beside it.", "HSE06": -1.38, "HISS": -1.7, "r²SCAN": -1.2}, {"member": "1.2 Å into the amorphous SiO₂ from interface 2, the C face, (000-1), of 4H-SiC under SiO₂ (started beside O262)", "note": "In HSE06 these atoms have left their sites in the clean stack, by up to 3.3 Å: in charge −1, O271. The energies and levels of such a charge include that rearrangement. In HSE06's charge 0 and −1 one of the interface's own C–O bonds has broken (C14–O271), which takes up to two electrons. A level that breaks it may be the stack's own, and not the defect's. In HSE06's charge 0 and −1 the H is no atom or hydride, but still a proton on an anion, and each electron beyond charge +1 lies on the stack's own atoms beside it. A cell of twice the area moves HSE06's energy of charge −1 by +0.16 eV, so the values aren't converged to better than that.", "HSE06": -1.03, "HISS": -1.34, "r²SCAN": -0.55}, {"member": "1.2 Å into the amorphous SiO₂ from interface 2, the C face, (000-1), of 4H-SiC under SiO₂ (started beside O256)", "note": "In HSE06's charge 0 the H is no atom or hydride, but still a proton on an anion, and each electron beyond charge +1 lies on the stack's own atoms beside it.", "HSE06": -0.82, "r²SCAN": -0.36}, {"member": "0.0 Å into the 4H-SiC from interface 2, the C face, (000-1), of 4H-SiC under SiO₂ (started beside C8)", "note": "A cell of twice the area moves HSE06's energy of charge −1 by -0.18 eV, so the values aren't converged to better than that.", "HISS": 0.03, "r²SCAN": 0.7}, {"member": "2.4 Å into the 4H-SiC from interface 2, the C face, (000-1), of 4H-SiC under SiO₂ (started beside C35)", "note": "In HSE06's charge 0 and −1 one of the interface's own C–O bonds has broken (C3–O256), which takes up to two electrons. A level that breaks it may be the stack's own, and not the defect's.", "HSE06": 0.16, "HISS": -0.15, "r²SCAN": 0.41}, {"member": "5.5 Å into the 4H-SiC from interface 2, the C face, (000-1), of 4H-SiC under SiO₂ (started beside C69)", "note": "In charge 0 the atoms ended in different forms in HSE06 and r²SCAN, so part of their difference is one of structure.", "HSE06": 0.6, "HISS": 0.38, "r²SCAN": 1.03}]}, {"quantity": "the level 0/−1, in eV over the valence edge of 4H-SiC", "methods_and_checks": ["Plane-wave PAW DFT, with waves that fade out about a cutoff of 510 eV and end at 561, the one k-point (¼, ¼, ¼) and 0.01 eV of Gaussian smearing. The meta-GGA r²SCAN and the screened hybrid HSE06 each relaxed all the atoms, at a fixed lattice. Each cell is a periodic stack of 200 to 350 atoms or so, and a charge's images are corrected for in a model of layered dielectrics. Each charge has the lowest form that a search found near that site with the charge kept at the defect. Where a level lies outside the stack's gap, one of its charges is only metastable, and may lie several eV over a form that gives its carrier to the bands. A layer's band edges are calculated apart, in the same functional on a k-mesh, and lined up by the potential at its inner atoms. They are the bulk material's, and lack a thin layer's confinement, though a monolayer's are those of the lone sheet. A crystal's have r²SCAN's shift from spin–orbit coupling, which nothing else has, and a glass's lie in the tails of its bands. Against 10 measured levels of dangling bonds at Si and SiC under SiO₂, HSE06 was 0.58 eV off on average (28% of the gap). That failed our check, as it did no better between like cases than predicting no change. On Si its +1/0 levels were on average 0.31 eV too low (28%), and its 0/−1 levels 0.13 eV too high (12%). On SiC those of a C adatom over a second-layer C, which may not be the measured centre, were 2.01 eV too high (62%). On the hollow site, which was tried afterwards, its +1/0 level was 0.43 eV too low (13%), and its 0/−1 level 0.92 eV too high (28%). Against 46 measured levels of main-group defects in bulk crystals, placed in the middle of such stacks' channels, HSE06 gave a value for 43, and was 0.13 eV off on average (7% of the gap). That missed our marks, but beat predicting no change between like cases. Against 24 measured levels of transition metals placed likewise, HSE06 was 0.18 eV off on average (13% of the gap). That passed our check. Against 9 measured levels in insulators, which are less surely assigned, HSE06 gave a value for 7, and was 0.54 eV off on average (8% of the insulator's calculated gap), mostly too low. That missed our marks, but beat predicting no change between like cases. Against 36 measured valence offsets at insulators, HSE06 was 0.73 eV off on average (36% of their size), mostly too low. That missed our marks, but beat predicting no change between like cases. HSE06's isotropic hyperfine couplings were a median of 22% from 9 measured ones. That missed our marks, but beat predicting no change between like cases."], "members": [{"member": "in charge 0, 4.1 Å into the amorphous SiO₂ from interface 2, the C face, (000-1), of 4H-SiC under SiO₂; in charge −1, 4.7 Å into the amorphous SiO₂ from interface 2, the C face, (000-1), of 4H-SiC under SiO₂ (started beside O270)", "note": "In HSE06 these two charges are never the lowest together.", "HSE06": 2.16, "HISS": 2.61, "TASK": 1.87, "r²SCAN": 1.71}, {"member": "in charge 0, 3.1 Å into the amorphous SiO₂ from interface 2, the C face, (000-1), of 4H-SiC under SiO₂; in charge −1, 3.1 Å into the amorphous SiO₂ from interface 2, the C face, (000-1), of 4H-SiC under SiO₂ (started beside O275)", "note": "In HSE06's charge +1, 0 and −1 the defect's rebonding has left C6 short of a bond, about 6 Å away and 1.0 Å into the 4H-SiC from interface 2, the C face, (000-1), of 4H-SiC under SiO₂. In charge 0 an unpaired electron is centred there. A carrier on such an atom counts as staying at the defect, but the place given and the model of the images don't follow it there. In HSE06's charge 0 and −1 the H is no atom or hydride, but still a proton on an anion, and each electron beyond charge +1 lies on the stack's own atoms beside it.", "HSE06": 1.93, "HISS": 2.36, "TASK": 1.57, "r²SCAN": 1.57}, {"member": "in charge 0, 1.5 Å into the amorphous SiO₂ from interface 2, the C face, (000-1), of 4H-SiC under SiO₂; in charge −1, 3.2 Å into the amorphous SiO₂ from interface 2, the C face, (000-1), of 4H-SiC under SiO₂ (started beside O262)", "note": "In HSE06 these two charges are never the lowest together. In HSE06 these atoms have left their sites in the clean stack, by up to 3.3 Å: in charge −1, O271. The energies and levels of such a charge include that rearrangement. In HSE06's charge 0 and −1 one of the interface's own C–O bonds has broken (C14–O271), which takes up to two electrons. A level that breaks it may be the stack's own, and not the defect's. In HSE06's charge 0 and −1 the H is no atom or hydride, but still a proton on an anion, and each electron beyond charge +1 lies on the stack's own atoms beside it. A cell of twice the area moves HSE06's energy of charge −1 by +0.16 eV, so the values aren't converged to better than that.", "HSE06": 1.32, "HISS": 1.85, "TASK": 0.84, "r²SCAN": 0.92}, {"member": "in charge 0, 2.0 Å into the amorphous SiO₂ from interface 2, the C face, (000-1), of 4H-SiC under SiO₂; in charge −1, 0.2 Å into the amorphous SiO₂ from interface 2, the C face, (000-1), of 4H-SiC under SiO₂ (started beside O256)", "note": "In HSE06 these two charges are never the lowest together. In HSE06's charge 0 the H is no atom or hydride, but still a proton on an anion, and each electron beyond charge +1 lies on the stack's own atoms beside it.", "HSE06": 1.33, "HISS": 1.7, "TASK": 0.9, "r²SCAN": 0.9}, {"member": "in charge 0, 0.3 Å into the amorphous SiO₂ from interface 2, the C face, (000-1), of 4H-SiC under SiO₂; in charge −1, 1.7 Å into the amorphous SiO₂ from interface 2, the C face, (000-1), of 4H-SiC under SiO₂ (started beside C8)", "note": "A cell of twice the area moves HSE06's energy of charge −1 by -0.18 eV, so the values aren't converged to better than that."}, {"member": "in charge 0, 2.4 Å into the 4H-SiC from interface 2, the C face, (000-1), of 4H-SiC under SiO₂; in charge −1, 2.4 Å into the 4H-SiC from interface 2, the C face, (000-1), of 4H-SiC under SiO₂ (started beside C35)", "note": "In HSE06's charge 0 and −1 one of the interface's own C–O bonds has broken (C3–O256), which takes up to two electrons. A level that breaks it may be the stack's own, and not the defect's.", "HSE06": 2.08, "HISS": 2.5, "TASK": 1.74, "r²SCAN": 1.71}, {"member": "in charge 0, 4.7 Å into the 4H-SiC from interface 2, the C face, (000-1), of 4H-SiC under SiO₂; in charge −1, 4.5 Å into the 4H-SiC from interface 2, the C face, (000-1), of 4H-SiC under SiO₂ (started beside C69)", "note": "In HSE06 these two charges are never the lowest together. In charge 0 the atoms ended in different forms in HSE06 and r²SCAN, so part of their difference is one of structure.", "HSE06": 1.23, "HISS": 1.52, "TASK": 0.77, "r²SCAN": 0.92}]}, {"quantity": "the level +1/0, in eV over the valence edge of 4H-SiC", "methods_and_checks": ["Plane-wave PAW DFT, with waves that fade out about a cutoff of 510 eV and end at 561, the one k-point (¼, ¼, ¼) and 0.01 eV of Gaussian smearing. The meta-GGA r²SCAN and the screened hybrid HSE06 each relaxed all the atoms, at a fixed lattice. Each cell is a periodic stack of 200 to 350 atoms or so, and a charge's images are corrected for in a model of layered dielectrics. Each charge has the lowest form that a search found near that site with the charge kept at the defect. Where a level lies outside the stack's gap, one of its charges is only metastable, and may lie several eV over a form that gives its carrier to the bands. A layer's band edges are calculated apart, in the same functional on a k-mesh, and lined up by the potential at its inner atoms. They are the bulk material's, and lack a thin layer's confinement, though a monolayer's are those of the lone sheet. A crystal's have r²SCAN's shift from spin–orbit coupling, which nothing else has, and a glass's lie in the tails of its bands. Against 10 measured levels of dangling bonds at Si and SiC under SiO₂, HSE06 was 0.58 eV off on average (28% of the gap). That failed our check, as it did no better between like cases than predicting no change. On Si its +1/0 levels were on average 0.31 eV too low (28%), and its 0/−1 levels 0.13 eV too high (12%). On SiC those of a C adatom over a second-layer C, which may not be the measured centre, were 2.01 eV too high (62%). On the hollow site, which was tried afterwards, its +1/0 level was 0.43 eV too low (13%), and its 0/−1 level 0.92 eV too high (28%). Against 46 measured levels of main-group defects in bulk crystals, placed in the middle of such stacks' channels, HSE06 gave a value for 43, and was 0.13 eV off on average (7% of the gap). That missed our marks, but beat predicting no change between like cases. Against 24 measured levels of transition metals placed likewise, HSE06 was 0.18 eV off on average (13% of the gap). That passed our check. Against 9 measured levels in insulators, which are less surely assigned, HSE06 gave a value for 7, and was 0.54 eV off on average (8% of the insulator's calculated gap), mostly too low. That missed our marks, but beat predicting no change between like cases. Against 36 measured valence offsets at insulators, HSE06 was 0.73 eV off on average (36% of their size), mostly too low. That missed our marks, but beat predicting no change between like cases. HSE06's isotropic hyperfine couplings were a median of 22% from 9 measured ones. That missed our marks, but beat predicting no change between like cases."], "members": [{"member": "in charge +1, 4.4 Å into the amorphous SiO₂ from interface 2, the C face, (000-1), of 4H-SiC under SiO₂; in charge 0, 4.1 Å into the amorphous SiO₂ from interface 2, the C face, (000-1), of 4H-SiC under SiO₂ (started beside O270)", "note": "In HSE06 these two charges are never the lowest together."}, {"member": "in charge +1, 3.1 Å into the amorphous SiO₂ from interface 2, the C face, (000-1), of 4H-SiC under SiO₂; in charge 0, 3.1 Å into the amorphous SiO₂ from interface 2, the C face, (000-1), of 4H-SiC under SiO₂ (started beside O275)", "note": "In HSE06's charge +1, 0 and −1 the defect's rebonding has left C6 short of a bond, about 6 Å away and 1.0 Å into the 4H-SiC from interface 2, the C face, (000-1), of 4H-SiC under SiO₂. In charge 0 an unpaired electron is centred there. A carrier on such an atom counts as staying at the defect, but the place given and the model of the images don't follow it there. In HSE06's charge 0 and −1 the H is no atom or hydride, but still a proton on an anion, and each electron beyond charge +1 lies on the stack's own atoms beside it.", "HSE06": 0.19, "HISS": 0.27, "TASK": -0.06, "r²SCAN": -0.1}, {"member": "in charge +1, 1.2 Å into the amorphous SiO₂ from interface 2, the C face, (000-1), of 4H-SiC under SiO₂; in charge 0, 2.0 Å into the amorphous SiO₂ from interface 2, the C face, (000-1), of 4H-SiC under SiO₂ (started beside O256)", "note": "In HSE06 these two charges are never the lowest together. In HSE06's charge 0 the H is no atom or hydride, but still a proton on an anion, and each electron beyond charge +1 lies on the stack's own atoms beside it.", "HSE06": 1.46, "TASK": 0.69, "r²SCAN": 0.86}, {"member": "in charge +1, 1.2 Å into the amorphous SiO₂ from interface 2, the C face, (000-1), of 4H-SiC under SiO₂; in charge 0, 1.5 Å into the amorphous SiO₂ from interface 2, the C face, (000-1), of 4H-SiC under SiO₂ (started beside O262)", "note": "In HSE06 these two charges are never the lowest together. In HSE06 these atoms have left their sites in the clean stack, by up to 3.3 Å: in charge −1, O271. The energies and levels of such a charge include that rearrangement. In HSE06's charge 0 and −1 one of the interface's own C–O bonds has broken (C14–O271), which takes up to two electrons. A level that breaks it may be the stack's own, and not the defect's. In HSE06's charge 0 and −1 the H is no atom or hydride, but still a proton on an anion, and each electron beyond charge +1 lies on the stack's own atoms beside it. A cell of twice the area moves HSE06's energy of charge −1 by +0.16 eV, so the values aren't converged to better than that.", "HSE06": 2.17, "HISS": 2.38, "TASK": 1.59, "r²SCAN": 1.57}, {"member": "in charge +1, 0.0 Å into the 4H-SiC from interface 2, the C face, (000-1), of 4H-SiC under SiO₂; in charge 0, 0.3 Å into the amorphous SiO₂ from interface 2, the C face, (000-1), of 4H-SiC under SiO₂ (started beside C8)", "note": "A cell of twice the area moves HSE06's energy of charge −1 by -0.18 eV, so the values aren't converged to better than that."}, {"member": "in charge +1, 2.4 Å into the 4H-SiC from interface 2, the C face, (000-1), of 4H-SiC under SiO₂; in charge 0, 2.4 Å into the 4H-SiC from interface 2, the C face, (000-1), of 4H-SiC under SiO₂ (started beside C35)", "note": "In HSE06's charge 0 and −1 one of the interface's own C–O bonds has broken (C3–O256), which takes up to two electrons. A level that breaks it may be the stack's own, and not the defect's.", "HSE06": 0.36, "HISS": 0.53, "r²SCAN": -0.14}, {"member": "in charge +1, 5.5 Å into the 4H-SiC from interface 2, the C face, (000-1), of 4H-SiC under SiO₂; in charge 0, 4.7 Å into the 4H-SiC from interface 2, the C face, (000-1), of 4H-SiC under SiO₂ (started beside C69)", "note": "In HSE06 these two charges are never the lowest together. In charge 0 the atoms ended in different forms in HSE06 and r²SCAN, so part of their difference is one of structure.", "HSE06": 2.36, "HISS": 2.75}]}, {"quantity": "the formation energy of charge 0, in eV, with atoms exchanged with their elements", "methods_and_checks": ["Plane-wave PAW DFT, with waves that fade out about a cutoff of 510 eV and end at 561, the one k-point (¼, ¼, ¼) and 0.01 eV of Gaussian smearing. The meta-GGA r²SCAN and the screened hybrid HSE06 each relaxed all the atoms, at a fixed lattice. Each cell is a periodic stack of 200 to 350 atoms or so, and a charge's images are corrected for in a model of layered dielectrics. Each charge has the lowest form that a search found near that site with the charge kept at the defect. Where a level lies outside the stack's gap, one of its charges is only metastable, and may lie several eV over a form that gives its carrier to the bands. A layer's band edges are calculated apart, in the same functional on a k-mesh, and lined up by the potential at its inner atoms. They are the bulk material's, and lack a thin layer's confinement, though a monolayer's are those of the lone sheet. A crystal's have r²SCAN's shift from spin–orbit coupling, which nothing else has, and a glass's lie in the tails of its bands. Against 10 measured levels of dangling bonds at Si and SiC under SiO₂, HSE06 was 0.58 eV off on average (28% of the gap). That failed our check, as it did no better between like cases than predicting no change. On Si its +1/0 levels were on average 0.31 eV too low (28%), and its 0/−1 levels 0.13 eV too high (12%). On SiC those of a C adatom over a second-layer C, which may not be the measured centre, were 2.01 eV too high (62%). On the hollow site, which was tried afterwards, its +1/0 level was 0.43 eV too low (13%), and its 0/−1 level 0.92 eV too high (28%). Against 46 measured levels of main-group defects in bulk crystals, placed in the middle of such stacks' channels, HSE06 gave a value for 43, and was 0.13 eV off on average (7% of the gap). That missed our marks, but beat predicting no change between like cases. Against 24 measured levels of transition metals placed likewise, HSE06 was 0.18 eV off on average (13% of the gap). That passed our check. Against 9 measured levels in insulators, which are less surely assigned, HSE06 gave a value for 7, and was 0.54 eV off on average (8% of the insulator's calculated gap), mostly too low. That missed our marks, but beat predicting no change between like cases. Against 36 measured valence offsets at insulators, HSE06 was 0.73 eV off on average (36% of their size), mostly too low. That missed our marks, but beat predicting no change between like cases. HSE06's isotropic hyperfine couplings were a median of 22% from 9 measured ones. That missed our marks, but beat predicting no change between like cases."], "members": [{"member": "4.1 Å into the amorphous SiO₂ from interface 2, the C face, (000-1), of 4H-SiC under SiO₂ (started beside O270)"}, {"member": "3.1 Å into the amorphous SiO₂ from interface 2, the C face, (000-1), of 4H-SiC under SiO₂ (started beside O275)", "note": "In HSE06's charge +1, 0 and −1 the defect's rebonding has left C6 short of a bond, about 6 Å away and 1.0 Å into the 4H-SiC from interface 2, the C face, (000-1), of 4H-SiC under SiO₂. In charge 0 an unpaired electron is centred there. A carrier on such an atom counts as staying at the defect, but the place given and the model of the images don't follow it there. In HSE06's charge 0 and −1 the H is no atom or hydride, but still a proton on an anion, and each electron beyond charge +1 lies on the stack's own atoms beside it.", "HSE06": -1.2, "HISS": -1.43, "r²SCAN": -1.3}, {"member": "2.0 Å into the amorphous SiO₂ from interface 2, the C face, (000-1), of 4H-SiC under SiO₂ (started beside O256)", "note": "In HSE06's charge 0 the H is no atom or hydride, but still a proton on an anion, and each electron beyond charge +1 lies on the stack's own atoms beside it.", "HSE06": 0.64, "HISS": 0.54, "r²SCAN": 0.5}, {"member": "1.5 Å into the amorphous SiO₂ from interface 2, the C face, (000-1), of 4H-SiC under SiO₂ (started beside O262)", "note": "In HSE06 these atoms have left their sites in the clean stack, by up to 3.3 Å: in charge −1, O271. The energies and levels of such a charge include that rearrangement. In HSE06's charge 0 and −1 one of the interface's own C–O bonds has broken (C14–O271), which takes up to two electrons. A level that breaks it may be the stack's own, and not the defect's. In HSE06's charge 0 and −1 the H is no atom or hydride, but still a proton on an anion, and each electron beyond charge +1 lies on the stack's own atoms beside it. A cell of twice the area moves HSE06's energy of charge −1 by +0.16 eV, so the values aren't converged to better than that.", "HSE06": 1.14, "r²SCAN": 1.02}, {"member": "0.3 Å into the amorphous SiO₂ from interface 2, the C face, (000-1), of 4H-SiC under SiO₂ (started beside C8)", "note": "A cell of twice the area moves HSE06's energy of charge −1 by -0.18 eV, so the values aren't converged to better than that.", "HSE06": 1.93, "HISS": 1.87, "r²SCAN": 1.82}, {"member": "2.4 Å into the 4H-SiC from interface 2, the C face, (000-1), of 4H-SiC under SiO₂ (started beside C35)", "note": "In HSE06's charge 0 and −1 one of the interface's own C–O bonds has broken (C3–O256), which takes up to two electrons. A level that breaks it may be the stack's own, and not the defect's.", "HSE06": 0.52, "HISS": 0.38}, {"member": "4.7 Å into the 4H-SiC from interface 2, the C face, (000-1), of 4H-SiC under SiO₂ (started beside C69)", "note": "In charge 0 the atoms ended in different forms in HSE06 and r²SCAN, so part of their difference is one of structure.", "HSE06": 2.96, "HISS": 3.14, "r²SCAN": 2.87}]}]}